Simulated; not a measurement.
{"formula": "ScNi2", "space_group": "Fd-3m", "property": "relaxed structure and ground state", "method": {"name": "BEEF-vdW", "program": "VASP 6.6.1", "in_general": "The crystal is relaxed with density functional theory in VASP, a plane-wave PAW code, using BEEF-vdW, a nonlocal van der Waals functional that was trained on molecules, solids and surfaces, with spin. DFT starts from a learned potential's guess (PET-MAD or PET-OMat) where that lies near the starting structure, and from the starting structure too where the guess goes far. A few collinear magnetic orders are tried wherever a moment survives, and the relaxation keeps the starting symmetry unless such an order lowers it. All this is at 0 K, for perfectly ordered crystals, without zero-point energy, spin–orbit coupling or a Hubbard U. VASP gives the energies, forces and stresses, and our own optimiser moves the atoms and the cell, with the stress corrected for the finite cutoff."}, "values": {"volume_Å3_per_atom": 13.94, "density_g_per_cm3": 6.45, "formation_energy_eV_per_atom": -0.517, "band_gap_eV": 0.0, "magnetic_order": "none"}, "structure": {"origin_choice": 2, "cell": {"a": 6.942}, "sites": [["Sc", "8a", 0.125, 0.125, 0.125], ["Ni", "16d", 0.5, 0.5, 0.5]], "relaxed_in": "BEEF-vdW", "starting_structure": "a measured one from the Crystallography Open Database", "before_relaxation": {"space_group": "Fd-3m", "origin_choice": 2, "cell": {"a": 6.906}, "sites": [["Sc", "8a", 0.125, 0.125, 0.125], ["Ni", "16d", 0.5, 0.5, 0.5]]}}, "measured": ["Measured at an unlisted temperature: a = 6.906 Å (Izvestiya Akademii Nauk SSSR, Metally, page 203, 1984; COD 1522484). The relaxed volume is 1.6% larger."], "notes_on_the_results": {"notes": ["Relaxed ScNi₂: space group Fd-3m, 6 atoms in the primitive cell, 13.94 Å³ per atom, 6.45 g/cm³", "Neighbours: Sc has 12 Ni at 2.88 Å and 4 Sc at 3.01 Å. Ni has 6 Ni at 2.45 Å and 6 Sc at 2.88 Å [icosahedron].", "Formation energy: −0.517 eV per atom, from hcp Sc (space group P6_3/mmc, ferromagnetic in BEEF-vdW, unlike the real metal) and ferromagnetic fcc Ni (space group Fm-3m).", "Magnetism: no moments. No lower state came from starting with parallel spins.", "Band gap (BEEF-vdW): none, so it is a metal. The density of states at the Fermi level, averaged over about 0.1 eV, is 0.72 per eV per atom."]}, "run_times": {"this_calculation": ["VASP, BEEF-vdW single point, 4 runs (6 atoms): from 40 s (7×7×7 k-mesh, light settings) to 75 s (4×4×4 k-mesh, spin-polarised, light settings) on 16 vCPUs (AMD EPYC), summing to 4.2 min.", "The learned potential PET-OMat, finite-difference Hessian to precondition DFT's relaxation (6 atoms): 10 s on 4 vCPUs (AMD EPYC).", "VASP, BEEF-vdW relaxation (6 atoms, 6×6×6 k-mesh, 3 steps): 2.0 min on 16 vCPUs (AMD EPYC).", "VASP, BEEF-vdW single point with band energies (6 atoms, 8×8×8 k-mesh, bands at 68 k-points): 85 s on 16 vCPUs (Intel Xeon).", "Together these used 2.0 vCPU-hours."]}}